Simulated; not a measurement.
{"formula": "Rb6O2Se", "space_group": "P31m", "property": "spin–orbit splittings at the band edges", "method": {"name": "r²SCAN with spin–orbit coupling", "program": "dft", "known_error": "In our tests on 11 semiconductors with no atom heavier than tellurium, r²SCAN's split-off energies were typically 5% under the measured ones (in Carrier and Wei, arXiv:cond-mat/0403409), while its gaps are usually too narrow, and its spin splittings have had only one test against measurement (Sakano et al., arXiv:1205.3005)."}, "notes": ["The bands, and so the gap, were made self-consistent with spin–orbit coupling, with no atom moved.", "The remaining notes are on the crystal's structure and ground state.", "The gap in r²SCAN+rVV10 is typically 20 to 30% too narrow, by our tests."], "caution": "The crystal's structure or ground state is in some doubt; see the notes after the results.", "values": {"r²SCAN_gap_without_the_coupling_eV": 1.68, "r²SCAN_gap_with_the_coupling_eV": 1.68, "valence_top_at": "A", "conduction_bottom_at": "Γ", "valence_spin_splitting_meV": 0, "valence_spin_splitting_coefficient_α_eV_Å": "under 0.05", "conduction_spin_splitting_meV": 0, "conduction_spin_splitting_coefficient_α_eV_Å": "under 0.05"}, "structure": {"cell": {"a": 7.327, "c": 5.838}, "sites": [["Rb", "3c", 0.2962, 0, 0], ["Rb", "3c", 0.5453, 0, 0.4549], ["O", "2b", "1/3", "2/3", 0.1616], ["Se", "1a", 0, 0, 0.5098]], "relaxed_in": "r²SCAN+rVV10", "starting_structure": "a calculated one, made by putting other elements into a structure from the Materials Project or the Crystallography Open Database and relaxing it with the learned potential PET-OMat"}, "ground_state": {"method": "r²SCAN+rVV10", "program": "dft", "energy_above_hull_meV_per_atom": 33, "magnetic_order": "none"}, "notes_on_the_results": {"notes": ["Without the coupling, neither edge is a threefold level that lies clear of the other bands, so no split-off energy is given.", "Spins at the valence edge: the band's two branches lie within 1 meV of each other. Near A they have no splitting that is linear in k, or one with a coefficient under 0.05 eV Å. The fit gives about 0.012, which is too small to be resolved here.", "Spins at the conduction edge: the band's two branches lie within 1 meV of each other. Near Γ they have no splitting that is linear in k, or one with a coefficient under 0.05 eV Å. The fit gives about 0.016, which is too small to be resolved here.", "The remaining notes are on the crystal's structure and ground state.", "The crystal's relaxation moved far from the starting structure."]}, "run_times": {"this_property": ["r²SCAN single point, 2 runs (9 atoms): 6 s (4×4×4 k-mesh) and 11 s (175 k-points) on 4 vCPUs (AMD EPYC).", "r²SCAN single point with band energies, 2 runs (9 atoms, 4×4×4 k-mesh): 9 s (bands at 12 k-points) and 12 s (bands at 49 k-points) on 4 vCPUs (AMD EPYC).", "r²SCAN+SOC single point with band energies (9 atoms, 4×4×4 k-mesh, with a search for the band edges over many further k-points): 23 s on 16 vCPUs (Intel Xeon).", "Together these used 8.7 vCPU-minutes."]}}